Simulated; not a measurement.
{"formula": "SnGe2Cl6", "space_group": "C2/c", "property": "electric field gradients and quadrupole couplings", "method": {"name": "r²SCAN+rVV10", "program": "dft", "known_error": "In our tests on 74 crystals, 83 quadrupole couplings of various elements lay typically 10% from the measured ones, and within 25% four times in five, though small ones can be far off."}, "notes": ["The gradients are for atoms at rest. Vzz is the tensor's principal value of largest size. A coupling is the size of eQVzz/h, for the isotope's tabulated quadrupole moment Q (Stone, IAEA, INDC(NDS)-0833, 2021). A site's number counts its element's sites in the structure's order.", "Spin–orbit coupling is left out, which can move the gradients at and beside Sn. In our tests it moved some heavy elements' by next to nothing, and Bi's in Bi₂Se₃ by over half.", "The remaining notes are on the crystal's structure and ground state.", "The gap of a halide in r²SCAN+rVV10 is typically 25 to 35% too narrow, by our tests."], "caution": "The crystal's structure or ground state is in some doubt; see the notes after the results.", "values": {"sites": {"Sn": {"Vzz_1e21_V_per_m2": -13.3, "asymmetry": 0.07}, "Ge": {"Vzz_1e21_V_per_m2": -11.0, "asymmetry": 0.49, "isotope": "73Ge", "quadrupole_coupling_size_MHz": 52.3, "highest_NQR_line_MHz": 8.54}, "Cl1": {"Vzz_1e21_V_per_m2": -9.73, "asymmetry": 0.65, "Vzz_axis": "at 89° to its shortest bond (to Sn)", "isotope": "35Cl", "quadrupole_coupling_size_MHz": 19.2, "highest_NQR_line_MHz": 10.3}, "Cl2": {"Vzz_1e21_V_per_m2": -13.5, "asymmetry": 0.26, "Vzz_axis": "at 90° to its shortest bond (to Ge)", "isotope": "35Cl", "quadrupole_coupling_size_MHz": 26.6, "highest_NQR_line_MHz": 13.4}, "Cl3": {"Vzz_1e21_V_per_m2": 14.7, "asymmetry": 0.18, "Vzz_axis": "towards a neighbouring Ge", "isotope": "35Cl", "quadrupole_coupling_size_MHz": 29.1, "highest_NQR_line_MHz": 14.6}}}, "structure": {"cell": {"a": 15.863, "b": 9.891, "c": 6.489, "beta": 104.07}, "sites": [["Sn", "4e", 0, 0.1256, 0.25], ["Ge", "8f", 0.2125, 0.4514, 0.0183], ["Cl", "8f", 0.0954, 0.0671, 0.6605], ["Cl", "8f", 0.1057, 0.4269, 0.6815], ["Cl", "8f", 0.1845, 0.2567, 0.1806]], "relaxed_in": "r²SCAN+rVV10", "starting_structure": "a calculated one from the Alexandria database"}, "ground_state": {"method": "r²SCAN+rVV10", "program": "dft", "energy_above_hull_meV_per_atom": 40, "magnetic_order": "none"}, "notes_on_the_results": {"notes": ["By Löwdin's projections, Cl1's p orbital along the axis of Vzz holds 1.93 electrons, and the two across it 1.74 each on average; Cl2's p orbital along the axis of Vzz holds 1.93 electrons, and the two across it 1.68 each on average; Cl3's p orbital along the axis of Vzz holds 1.59 electrons, and the two across it 1.89 each on average. These counts move charge from anions to cations, so they compare only between sites with like neighbours, and to about 0.03 electron. In our tests such counts followed large changes of a gradient, but not always those of about 10%.", "The remaining notes are on the crystal's structure and ground state.", "The crystal's relaxation moved far from the starting structure."]}, "run_times": {"this_property": ["r²SCAN+rVV10 single point with electric field gradients (18 atoms, 80 k-points): 15 s on 16 vCPUs (Intel Xeon).", "r²SCAN+rVV10 single point (18 atoms, 80 k-points): 19 s on 16 vCPUs (Intel Xeon).", "Together these used 9.1 vCPU-minutes."]}}